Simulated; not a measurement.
{"material": "PdCu on H-terminated diamond(111)", "family": "contacts to diamond", "design": {"semiconductor": "diamond", "face": "(111)", "contact": "PdCu", "termination": "H"}, "name": "PdCu on H-terminated diamond(111)", "semiconductor": "diamond", "semiconductor_face": "(111)", "contact": "PdCu", "contact_structure": "relaxed from COD 9008813", "contact_space_group": "Pm-3m", "spin": "none, so any magnetic order is left out", "terminating_element": "H", "segregated_element": null, "method": "Periodic cells of alternating semiconductor and contact, each with two interfaces and its own orientation of the contact, which takes the strain. The learned potential PET-MAD chose each cell's endings and arrangement. Our DFT code then relaxed all but the semiconductor's middle in r²SCAN (PAW, 480 eV). A barrier joins r²SCAN's Fermi level to the bulk's HSE06 band edges through the electrostatic potential in that middle, with spin–orbit coupling in the valence edge. It and the interface energy are means of the cell's two interfaces. The interface energy is against the bulk semiconductor and the strained contact, whose strain energy is the learned potential's, at the chemical potentials given, which are in the middle of any range that is left free, and against the pure element for any added atoms. That with no reservoir has each cell at the potentials that favour it least, of those that the two crystals allow. A relaxation has settled once its forces are under 0.12 eV/Å and the next step promises under 0.03 eV, or once they are under 0.35 eV/Å and two steps have gained under 0.03 eV.", "check_against_measurements": {"summary": "This method failed its comparison with measurements on such contacts. Against published hole barriers of 38 contacts on bare or terminated diamond, it was 0.62 eV off (root mean square), and 0.31 eV too high on average. The difference between two contacts or terminations was 0.66 eV off, which ties with the 0.67 eV of predicting none. Compounds and interface energies are unchecked. That comparison came before terminated faces were made to keep their order, and a rerun of most of those cases was no better. The calculated gap is 5.30 eV, against a measured 5.47 (as quoted by Baumann and Nemanich, Journal of Applied Physics 83, 2072, 1998). So these values are this method's, and aren't known to be a real contact's.", "properties": {}}, "notes": ["every interface is clean and at 0 K; the search lets the outer 3 to 4 Å of each crystal mix, which for a reactive metal can take up most or all of the contact, as that may be only 11 Å thick", "the search is short and can miss the lowest arrangement, and the barriers have no image lowering or band bending", "the k-mesh is shifted to leave out the zone's centre, so states at a band's very edge aren't sampled; a negative barrier means that the Fermi level lies in the band, and its size is rough", "VASP supplied the band edges' small steps from the k-mesh to the true extrema, and the spin–orbit shift", "each face has one terminating atom for each of its outer atoms, and the search favoured arrangements that keep that layer on it under the contact"], "caution": "Some of these results are doubtful; see the notes after them.", "electron_barrier_eV": 4.71, "hole_barrier_eV": 0.59, "hse06_band_gap_eV": 5.3, "interface_energy_J_per_m2": 0.53, "interface_energy_with_no_reservoir_J_per_m2": 0.62, "values_are": "means over the cells", "cells_without_a_result": 0, "barrier_standard_error_eV": 0.1, "barrier_standard_error_is": "from the 0.14 eV by which such a contact's cells usually scatter", "chemical_potentials_against_the_elements_eV": {"C": 0.0, "Pd": -0.13, "Cu": -0.13}, "cells": [{"contact_face": "(100)", "contact_strains_percent": [3.5, -0.4], "area_angstrom2": 27.4, "formula": "C100H10Cu12Pd15", "electron_barrier_eV": 4.63, "hole_barrier_eV": 0.67, "interface_energy_J_per_m2": 0.51, "k_mesh": [6, 4, 1], "largest_force_eV_per_angstrom": 0.103, "relaxation_settled": true, "thickest_mixed_layer_angstrom": 0.0, "contact_atoms": 27, "contact_atoms_over_3.6_angstrom_from_the_semiconductors": 21, "structure_from_the_learned_potential": {"lattice_angstrom": [[0.0, 4.361, 0.0], [-6.294, -2.18, 0.0], [1.67, -1.526, 36.876]], "species": ["Pd", "Pd", "Pd", "Cu", "Cu", "Cu", "Pd", "Pd", "Pd", "H", "H", "H", "H", "H", "C", "C", "C", "C", "C", "C", "C", "C", "C", "C", "C", "C", "C", "C", "C", "C", "C", "C", "C", "C", "C", "C", "C", "C", "C", "C", "C", "C", "C", "C", "C", "C", "C", "C", "C", "C", "C", "C", "C", "C", "C", "C", "C", "C", "C", "C", "C", "C", "C", "C", "C", "C", "C", "C", "C", "C", "C", "C", "C", "C", "C", "C", "C", "C", "C", "C", "C", "C", "C", "C", "C", "C", "C", "C", "C", "C", "C", "C", "C", "C", "C", "C", "C", "C", "C", "C", "C", "C", "C", "C", "C", "C", "C", "C", "C", "C", "C", "C", "C", "C", "H", "H", "H", "H", "H", "Pd", "Pd", "Pd", "Cu", "Cu", "Cu", "Pd", "Pd", "Pd", "Cu", "Cu", "Cu", "Pd", "Pd", "Pd", "Cu", "Cu", "Cu"], "cartesian_positions_angstrom": [[-2.511, 2.226, -16.566], [-4.608, 0.029, -16.558], [-0.412, 0.022, -16.558], [-4.593, 2.209, -15.108], [-0.427, 2.202, -15.108], [-2.511, 0.049, -15.089], [-0.393, 0.025, -13.702], [-4.629, 0.029, -13.702], [-2.51, 2.226, -13.679], [-5.039, -0.0, -11.627], [-0.008, 4.366, -11.626], [-1.26, 2.182, -11.615], [-3.784, 2.163, -11.617], [-2.517, -0.002, -11.606], [-1.265, 2.18, -10.502], [-5.038, 0.003, -10.501], [-3.776, 2.18, -10.505], [-0.005, 0.002, -10.5], [-2.523, 0.0, -10.499], [-6.298, 0.728, -10.024], [-5.037, -1.453, -10.03], [-3.78, 0.728, -10.019], [-2.522, 2.908, -10.017], [-1.263, 0.726, -10.02], [-6.298, 0.727, -8.472], [-3.777, 0.725, -8.472], [-5.041, -1.452, -8.476], [-2.52, 2.907, -8.47], [-1.262, 0.724, -8.472], [-5.036, 1.454, -7.962], [-2.52, 1.454, -7.958], [-0.005, 1.453, -7.959], [-1.262, 3.633, -7.955], [-3.782, -0.728, -7.961], [-2.52, 1.453, -6.421], [-5.033, 1.455, -6.42], [-6.299, -0.728, -6.418], [-1.259, 3.631, -6.417], [-3.78, -0.727, -6.421], [-3.776, 2.183, -5.906], [-1.263, 2.179, -5.902], [-6.296, -2.184, -5.905], [-5.038, -0.001, -5.908], [-2.519, -0.001, -5.91], [-3.777, 2.181, -4.366], [-5.036, -0.0, -4.366], [-1.259, 2.179, -4.362], [0.0, -0.003, -4.363], [-2.521, 0.0, -4.368], [-5.036, -1.454, -3.85], [-2.518, 2.908, -3.85], [-3.778, 0.728, -3.85], [-0.001, 2.905, -3.849], [-1.261, 0.724, -3.851], [-5.036, -1.454, -2.313], [-2.518, 2.907, -2.313], [-3.777, 0.727, -2.313], [0.0, 2.907, -2.313], [-1.259, 0.727, -2.313], [-3.777, -0.727, -1.799], [-1.259, 3.634, -1.799], [-2.518, 1.454, -1.799], [-5.036, 1.454, -1.799], [0.0, 1.454, -1.799], [-3.777, -0.727, -0.257], [-1.259, 3.634, -0.257], [-2.518, 1.454, -0.257], [-5.036, 1.454, -0.257], [0.0, 1.454, -0.257], [-2.518, 0.0, 0.257], [0.0, 4.361, 0.257], [-1.259, 2.18, 0.257], [-3.777, 2.18, 0.257], [-5.036, 0.0, 0.257], [-2.518, 0.0, 1.799], [0.0, 4.361, 1.799], [-1.259, 2.18, 1.799], [-3.777, 2.18, 1.799], [-5.036, 0.0, 1.799], [-1.259, 0.727, 2.313], [-5.036, -1.454, 2.313], [0.0, 2.907, 2.313], [-2.518, 2.907, 2.313], [-3.777, 0.727, 2.313], [-1.257, 0.726, 3.85], [-5.035, -1.454, 3.85], [0.002, 2.905, 3.85], [-2.515, 2.909, 3.852], [-3.776, 0.729, 3.85], [-3.776, -0.725, 4.36], [-5.035, 1.455, 4.362], [-2.516, 1.454, 4.359], [-1.255, 3.633, 4.364], [-6.293, -0.729, 4.364], [-3.775, -0.73, 5.902], [-5.034, 1.452, 5.904], [-2.513, 1.453, 5.901], [-1.26, 3.635, 5.907], [0.002, 1.452, 5.906], [-2.519, 0.001, 6.414], [-5.033, -0.002, 6.416], [-3.773, 2.177, 6.413], [-1.256, 2.181, 6.416], [0.001, 4.359, 6.417], [-3.774, 2.18, 7.96], [-5.031, 0.0, 7.961], [0.006, -0.003, 7.963], [-2.512, -0.002, 7.964], [-1.256, 2.18, 7.966], [-1.252, 0.725, 8.439], [-2.516, 2.906, 8.44], [0.005, 2.904, 8.445], [-5.032, -1.453, 8.44], [-3.772, 0.726, 8.442], [-5.037, -1.451, 9.547], [-6.288, 0.727, 9.558], [-3.776, 0.729, 9.556], [-1.247, 0.719, 9.567], [-2.52, 2.904, 9.568], [-5.038, 0.685, 11.613], [-0.86, 0.696, 11.635], [-2.921, 2.873, 11.636], [-5.038, -1.499, 13.027], [-2.954, 0.692, 13.043], [-0.826, 2.877, 13.044], [-2.939, 2.87, 14.494], [-0.842, 0.695, 14.495], [-5.038, 0.681, 14.502], [-5.037, -1.502, 15.958], [-2.938, 0.689, 15.959], [-0.843, 2.879, 15.958], [-5.038, 0.678, 17.406], [-2.939, 2.867, 17.406], [-0.84, 0.698, 17.406], [-5.035, -1.504, 18.855], [-2.941, 0.685, 18.854], [-0.841, 2.883, 18.855]]}, "structure_relaxed_in_r2scan": {"lattice_angstrom": [[0.0, 4.361, 0.0], [-6.294, -2.18, 0.0], [1.666, -1.521, 36.884]], "species": ["Pd", "Pd", "Pd", "Cu", "Cu", "Cu", "Pd", "Pd", "Pd", "H", "H", "H", "H", "H", "C", "C", "C", "C", "C", "C", "C", "C", "C", "C", "C", "C", "C", "C", "C", "C", "C", "C", "C", "C", "C", "C", "C", "C", "C", "C", "C", "C", "C", "C", "C", "C", "C", "C", "C", "C", "C", "C", "C", "C", "C", "C", "C", "C", "C", "C", "C", "C", "C", "C", "C", "C", "C", "C", "C", "C", "C", "C", "C", "C", "C", "C", "C", "C", "C", "C", "C", "C", "C", "C", "C", "C", "C", "C", "C", "C", "C", "C", "C", "C", "C", "C", "C", "C", "C", "C", "C", "C", "C", "C", "C", "C", "C", "C", "C", "C", "C", "C", "C", "C", "H", "H", "H", "H", "H", "Pd", "Pd", "Pd", "Cu", "Cu", "Cu", "Pd", "Pd", "Pd", "Cu", "Cu", "Cu", "Pd", "Pd", "Pd", "Cu", "Cu", "Cu"], "cartesian_positions_angstrom": [[-2.508, 2.223, -16.568], [-4.606, 0.026, -16.56], [-0.41, 0.02, -16.56], [-4.592, 2.206, -15.11], [-0.424, 2.199, -15.11], [-2.508, 0.046, -15.093], [-0.393, 0.022, -13.702], [-4.625, 0.027, -13.702], [-2.508, 2.223, -13.681], [-5.034, 0.002, -11.631], [-0.001, 4.361, -11.632], [-1.266, 2.179, -11.627], [-3.768, 2.182, -11.627], [-2.519, 0.002, -11.621], [-1.26, 2.181, -10.512], [-5.034, 0.0, -10.507], [-3.774, 2.18, -10.513], [-0.0, 0.002, -10.506], [-2.517, -0.0, -10.512], [-6.294, 0.728, -10.032], [-5.034, -1.453, -10.03], [-3.775, 0.727, -10.028], [-2.517, 2.907, -10.028], [-1.259, 0.728, -10.028], [-6.293, 0.727, -8.477], [-3.776, 0.727, -8.476], [-5.035, -1.453, -8.476], [-2.517, 2.908, -8.477], [-1.258, 0.728, -8.477], [-5.034, 1.454, -7.966], [-2.517, 1.455, -7.965], [0.001, 1.455, -7.966], [-1.257, 3.635, -7.966], [-3.776, -0.727, -7.965], [-2.518, 1.454, -6.423], [-5.035, 1.454, -6.424], [-6.294, -0.727, -6.423], [-1.258, 3.635, -6.424], [-3.777, -0.725, -6.422], [-3.777, 2.182, -5.91], [-1.258, 2.181, -5.91], [-6.293, -2.18, -5.91], [-5.036, 0.001, -5.909], [-2.516, 0.001, -5.908], [-3.777, 2.181, -4.368], [-5.035, 0.0, -4.368], [-1.259, 2.18, -4.368], [0.0, 0.001, -4.368], [-2.518, 0.001, -4.366], [-5.036, -1.453, -3.854], [-2.517, 2.908, -3.854], [-3.776, 0.728, -3.854], [0.001, 2.908, -3.855], [-1.258, 0.727, -3.854], [-5.036, -1.454, -2.313], [-2.518, 2.907, -2.313], [-3.777, 0.727, -2.313], [0.0, 2.907, -2.313], [-1.259, 0.727, -2.313], [-3.777, -0.727, -1.799], [-1.259, 3.634, -1.799], [-2.518, 1.454, -1.799], [-5.036, 1.454, -1.799], [0.0, 1.454, -1.799], [-3.777, -0.727, -0.257], [-1.259, 3.634, -0.257], [-2.518, 1.454, -0.257], [-5.036, 1.454, -0.257], [0.0, 1.454, -0.257], [-2.518, 0.0, 0.257], [0.0, 4.361, 0.257], [-1.259, 2.18, 0.257], [-3.777, 2.18, 0.257], [-5.036, 0.0, 0.257], [-2.518, 0.0, 1.799], [0.0, 4.361, 1.799], [-1.259, 2.18, 1.799], [-3.777, 2.18, 1.799], [-5.036, 0.0, 1.799], [-1.259, 0.727, 2.313], [-5.036, -1.454, 2.313], [0.0, 2.907, 2.313], [-2.518, 2.907, 2.313], [-3.777, 0.727, 2.313], [-1.26, 0.727, 3.854], [-5.036, -1.454, 3.855], [-0.001, 2.907, 3.854], [-2.518, 2.907, 3.854], [-3.777, 0.726, 3.854], [-3.777, -0.727, 4.369], [-5.036, 1.453, 4.37], [-2.518, 1.454, 4.369], [-1.26, 3.634, 4.369], [-6.295, -0.727, 4.368], [-3.777, -0.728, 5.912], [-5.036, 1.453, 5.912], [-2.518, 1.454, 5.913], [-1.26, 3.634, 5.912], [-0.0, 1.453, 5.911], [-2.519, 0.001, 6.424], [-5.035, -0.001, 6.423], [-3.778, 2.18, 6.425], [-1.258, 2.181, 6.423], [-0.0, 4.36, 6.423], [-3.78, 2.18, 7.976], [-5.037, -0.0, 7.973], [-0.001, -0.001, 7.974], [-2.519, -0.001, 7.98], [-1.26, 2.18, 7.979], [-1.258, 0.726, 8.456], [-2.52, 2.906, 8.455], [0.0, 2.907, 8.459], [-5.038, -1.453, 8.461], [-3.78, 0.726, 8.459], [-5.036, -1.455, 9.569], [-6.289, 0.726, 9.574], [-3.783, 0.726, 9.574], [-1.26, 0.728, 9.581], [-2.519, 2.907, 9.58], [-5.039, 0.688, 11.622], [-0.86, 0.699, 11.642], [-2.924, 2.876, 11.643], [-5.039, -1.496, 13.037], [-2.954, 0.695, 13.052], [-0.829, 2.88, 13.053], [-2.941, 2.872, 14.502], [-0.843, 0.698, 14.503], [-5.039, 0.684, 14.51], [-5.039, -1.499, 15.965], [-2.939, 0.692, 15.965], [-0.844, 2.882, 15.965], [-5.039, 0.681, 17.413], [-2.941, 2.87, 17.413], [-0.842, 0.701, 17.414], [-5.037, -1.501, 18.863], [-2.942, 0.688, 18.863], [-0.843, 2.885, 18.863]]}}, {"contact_face": "(111)", "contact_strains_percent": [3.5, 3.5], "area_angstrom2": 32.9, "formula": "C132H12Cu14Pd16", "electron_barrier_eV": 4.78, "hole_barrier_eV": 0.51, "interface_energy_J_per_m2": 0.56, "k_mesh": [6, 4, 1], "largest_force_eV_per_angstrom": 0.31, "relaxation_settled": true, "thickest_mixed_layer_angstrom": 0.0, "contact_atoms": 30, "contact_atoms_over_3.6_angstrom_from_the_semiconductors": 26, "structure_from_the_learned_potential": {"lattice_angstrom": [[0.0, 4.361, 0.0], [-7.553, 0.0, 0.0], [2.434, 1.323, 38.74]], "species": ["Cu", "Cu", "Pd", "Pd", "Cu", "Cu", "Pd", "Pd", "H", "H", "H", "H", "H", "H", "C", "C", "C", "C", "C", "C", "C", "C", "C", "C", "C", "C", "C", "C", "C", "C", "C", "C", "C", "C", "C", "C", "C", "C", "C", "C", "C", "C", "C", "C", "C", "C", "C", "C", "C", "C", "C", "C", "C", "C", "C", "C", "C", "C", "C", "C", "C", "C", "C", "C", "C", "C", "C", "C", "C", "C", "C", "C", "C", "C", "C", "C", "C", "C", "C", "C", "C", "C", "C", "C", "C", "C", "C", "C", "C", "C", "C", "C", "C", "C", "C", "C", "C", "C", "C", "C", "C", "C", "C", "C", "C", "C", "C", "C", "C", "C", "C", "C", "C", "C", "C", "C", "C", "C", "C", "C", "C", "C", "C", "C", "C", "C", "C", "C", "C", "C", "C", "C", "C", "C", "C", "C", "C", "C", "C", "C", "C", "C", "C", "C", "C", "C", "H", "H", "H", "H", "H", "H", "Pd", "Pd", "Cu", "Cu", "Pd", "Pd", "Cu", "Cu", "Pd", "Pd", "Cu", "Cu", "Pd", "Pd", "Cu", "Cu", "Pd", "Pd", "Cu", "Cu", "Pd", "Pd"], "cartesian_positions_angstrom": [[-3.796, 2.276, -16.08], [-7.573, 4.455, -16.08], [-5.059, 4.454, -15.037], [-1.282, 2.274, -15.037], [-6.32, 2.274, -14.3], [-2.543, 4.454, -14.3], [-3.802, 2.272, -13.657], [-7.577, 4.453, -13.656], [-3.772, 2.178, -11.628], [0.006, 0.004, -11.622], [-5.037, 4.362, -11.613], [-6.289, 2.186, -11.606], [-1.256, 2.194, -11.616], [-2.517, 4.362, -11.613], [-5.034, 4.361, -10.509], [-6.291, 2.182, -10.503], [-1.258, 2.184, -10.512], [-2.515, 4.367, -10.509], [-3.773, 2.182, -10.499], [0.005, 4.362, -10.494], [-6.289, 0.729, -10.019], [-5.032, 2.908, -10.021], [-3.776, 0.726, -10.021], [-2.515, 2.914, -10.022], [0.001, 2.907, -10.02], [-1.254, 0.73, -10.021], [-6.297, 0.723, -8.471], [-2.519, 2.91, -8.472], [-3.774, 0.731, -8.474], [-5.033, 2.907, -8.473], [-1.257, 0.73, -8.473], [-0.001, 2.909, -8.472], [-1.26, 3.637, -7.962], [-6.292, 3.631, -7.959], [-3.777, 3.639, -7.962], [-5.037, 1.452, -7.964], [-2.515, 1.457, -7.96], [0.002, 1.456, -7.961], [-1.256, 3.636, -6.419], [-6.293, 3.636, -6.417], [-2.517, 1.452, -6.42], [-3.774, 3.635, -6.42], [-5.035, 1.457, -6.42], [-0.001, 1.452, -6.42], [-2.515, 4.362, -5.906], [-1.259, 2.18, -5.91], [-5.032, 4.364, -5.904], [-3.773, 2.181, -5.904], [0.001, 4.363, -5.902], [-6.297, 2.18, -5.906], [-1.258, 2.181, -4.37], [-7.549, 4.362, -4.365], [-2.517, 4.362, -4.37], [-3.776, 2.18, -4.365], [-5.033, 4.361, -4.367], [-6.291, 2.182, -4.367], [-3.776, 0.725, -3.853], [-5.033, 2.909, -3.85], [-1.257, 0.725, -3.855], [-2.516, 2.911, -3.853], [-6.291, 0.728, -3.854], [-7.552, 2.908, -3.853], [-3.777, 0.727, -2.313], [-5.036, 2.907, -2.313], [-1.259, 0.727, -2.313], [-2.518, 2.907, -2.313], [-6.294, 0.727, -2.313], [-7.553, 2.907, -2.313], [-2.518, 1.454, -1.799], [-3.777, 3.634, -1.799], [0.0, 1.454, -1.799], [-1.259, 3.634, -1.799], [-5.036, 1.454, -1.799], [-6.294, 3.634, -1.799], [-2.518, 1.454, -0.257], [-3.777, 3.634, -0.257], [0.0, 1.454, -0.257], [-1.259, 3.634, -0.257], [-5.036, 1.454, -0.257], [-6.294, 3.634, -0.257], [-1.259, 2.18, 0.257], [-2.518, 4.361, 0.257], [-6.294, 2.18, 0.257], [0.0, 4.361, 0.257], [-3.777, 2.18, 0.257], [-5.036, 4.361, 0.257], [-1.259, 2.18, 1.799], [-2.518, 4.361, 1.799], [-6.294, 2.18, 1.799], [0.0, 4.361, 1.799], [-3.777, 2.18, 1.799], [-5.036, 4.361, 1.799], [0.0, 2.907, 2.313], [-1.259, 0.727, 2.313], [-5.036, 2.907, 2.313], [-6.294, 0.727, 2.313], [-2.518, 2.907, 2.313], [-3.777, 0.727, 2.313], [-0.001, 2.91, 3.853], [-1.259, 0.725, 3.854], [-5.038, 2.908, 3.853], [-6.296, 0.726, 3.852], [-2.519, 2.906, 3.854], [-3.78, 0.725, 3.853], [-7.554, 1.456, 4.368], [-6.296, 3.635, 4.37], [-5.038, 1.454, 4.368], [-1.261, 3.632, 4.369], [-3.778, 3.632, 4.37], [-2.519, 1.451, 4.368], [-0.008, 1.454, 5.906], [-3.78, 3.633, 5.909], [-6.294, 3.629, 5.907], [-1.262, 3.635, 5.906], [-5.037, 1.455, 5.905], [-2.52, 1.456, 5.905], [-1.263, 2.183, 6.422], [-6.299, 2.174, 6.42], [-2.52, 4.363, 6.418], [-3.779, 2.18, 6.423], [-7.553, 4.359, 6.419], [-5.038, 4.363, 6.42], [-2.523, 0.003, 7.96], [-1.262, 2.179, 7.962], [-6.3, 2.181, 7.962], [-3.776, 2.183, 7.965], [-0.001, 0.001, 7.962], [-5.038, -0.005, 7.96], [-2.517, 2.911, 8.474], [-7.558, 2.908, 8.474], [-1.262, 0.725, 8.473], [-3.783, 0.727, 8.473], [-5.039, 2.903, 8.476], [-6.294, 0.726, 8.472], [-2.522, 2.907, 10.02], [-1.262, 0.727, 10.021], [-3.779, 0.726, 10.022], [-0.006, 2.906, 10.023], [-5.033, 2.905, 10.023], [-6.297, 0.725, 10.022], [-2.521, 1.454, 10.498], [-6.296, 3.629, 10.496], [-3.778, 3.634, 10.507], [-0.002, 1.451, 10.509], [-1.265, 3.634, 10.507], [-5.038, 1.451, 10.51], [-3.784, 3.63, 11.61], [-0.002, 1.449, 11.613], [-1.259, 3.638, 11.61], [-5.043, 1.451, 11.614], [-6.299, 3.63, 11.625], [-2.525, 1.454, 11.626], [-6.386, 3.626, 13.655], [-2.61, 1.446, 13.655], [-0.094, 1.446, 14.309], [-3.87, 3.626, 14.309], [-5.13, 1.443, 15.04], [-1.353, 3.623, 15.04], [-2.612, 1.438, 16.08], [-6.389, 3.619, 16.08], [-3.872, 3.616, 16.852], [-0.095, 1.436, 16.852], [-5.132, 1.434, 17.612], [-1.355, 3.615, 17.611], [-2.616, 1.43, 18.578], [-6.393, 3.611, 18.578], [-3.876, 3.609, 19.374], [-0.1, 1.428, 19.374], [-1.359, 3.606, 20.163], [-5.136, 1.426, 20.164], [-2.619, 1.423, 21.13], [-6.396, 3.604, 21.13], [-0.102, 1.421, 21.895], [-3.879, 3.6, 21.895]]}, "structure_relaxed_in_r2scan": {"lattice_angstrom": [[0.0, 4.361, 0.0], [-7.553, 0.0, 0.0], [2.504, 1.326, 38.782]], "species": ["Cu", "Cu", "Pd", "Pd", "Cu", "Cu", "Pd", "Pd", "H", "H", "H", "H", "H", "H", "C", "C", "C", "C", "C", "C", "C", "C", "C", "C", "C", "C", "C", "C", "C", "C", "C", "C", "C", "C", "C", "C", "C", "C", "C", "C", "C", "C", "C", "C", "C", "C", "C", "C", "C", "C", "C", "C", "C", "C", "C", "C", "C", "C", "C", "C", "C", "C", "C", "C", "C", "C", "C", "C", "C", "C", "C", "C", "C", "C", "C", "C", "C", "C", "C", "C", "C", "C", "C", "C", "C", "C", "C", "C", "C", "C", "C", "C", "C", "C", "C", "C", "C", "C", "C", "C", "C", "C", "C", "C", "C", "C", "C", "C", "C", "C", "C", "C", "C", "C", "C", "C", "C", "C", "C", "C", "C", "C", "C", "C", "C", "C", "C", "C", "C", "C", "C", "C", "C", "C", "C", "C", "C", "C", "C", "C", "C", "C", "C", "C", "C", "C", "H", "H", "H", "H", "H", "H", "Pd", "Pd", "Cu", "Cu", "Pd", "Pd", "Cu", "Cu", "Pd", "Pd", "Cu", "Cu", "Pd", "Pd", "Cu", "Cu", "Pd", "Pd", "Cu", "Cu", "Pd", "Pd"], "cartesian_positions_angstrom": [[-3.818, 2.285, -16.094], [-7.596, 4.465, -16.093], [-5.056, 4.463, -15.074], [-1.281, 2.283, -15.073], [-6.319, 2.283, -14.366], [-2.541, 4.462, -14.363], [-3.808, 2.281, -13.655], [-7.573, 4.464, -13.654], [-3.776, 2.178, -11.637], [0.007, 0.0, -11.63], [-5.028, 4.369, -11.627], [-6.295, 2.17, -11.618], [-1.262, 2.179, -11.626], [-2.522, 4.359, -11.622], [-5.032, 4.365, -10.521], [-6.292, 2.178, -10.512], [-1.259, 2.182, -10.52], [-2.52, 4.357, -10.515], [-3.777, 2.18, -10.51], [-0.0, 4.361, -10.502], [-6.291, 0.725, -10.028], [-5.036, 2.913, -10.033], [-3.774, 0.726, -10.028], [-2.517, 2.905, -10.028], [0.002, 2.905, -10.03], [-1.264, 0.728, -10.03], [-6.298, 0.728, -8.476], [-2.521, 2.908, -8.478], [-3.774, 0.73, -8.477], [-5.036, 2.902, -8.483], [-1.257, 0.725, -8.479], [0.001, 2.908, -8.479], [-1.26, 3.632, -7.969], [-6.292, 3.635, -7.971], [-3.78, 3.636, -7.971], [-5.037, 1.45, -7.969], [-2.515, 1.455, -7.967], [-0.002, 1.456, -7.965], [-1.259, 3.634, -6.425], [-6.297, 3.636, -6.425], [-2.516, 1.453, -6.424], [-3.774, 3.634, -6.425], [-5.034, 1.452, -6.424], [0.004, 1.454, -6.422], [-2.515, 4.362, -5.912], [-1.257, 2.18, -5.913], [-5.035, 4.359, -5.909], [-3.774, 2.18, -5.91], [-0.002, 4.362, -5.911], [-6.291, 2.182, -5.91], [-1.257, 2.183, -4.372], [-7.551, 4.363, -4.371], [-2.517, 4.363, -4.37], [-3.774, 2.179, -4.367], [-5.035, 4.358, -4.367], [-6.294, 2.179, -4.368], [-3.777, 0.725, -3.854], [-5.034, 2.905, -3.854], [-1.256, 0.73, -3.857], [-2.515, 2.909, -3.855], [-6.292, 0.726, -3.855], [-7.551, 2.91, -3.856], [-3.777, 0.727, -2.313], [-5.036, 2.907, -2.313], [-1.259, 0.727, -2.313], [-2.518, 2.907, -2.313], [-6.294, 0.727, -2.313], [-7.553, 2.907, -2.313], [-2.518, 1.454, -1.799], [-3.777, 3.634, -1.799], [0.0, 1.454, -1.799], [-1.259, 3.634, -1.799], [-5.036, 1.454, -1.799], [-6.294, 3.634, -1.799], [-2.518, 1.454, -0.257], [-3.777, 3.634, -0.257], [0.0, 1.454, -0.257], [-1.259, 3.634, -0.257], [-5.036, 1.454, -0.257], [-6.294, 3.634, -0.257], [-1.259, 2.18, 0.257], [-2.518, 4.361, 0.257], [-6.294, 2.18, 0.257], [0.0, 4.361, 0.257], [-3.777, 2.18, 0.257], [-5.036, 4.361, 0.257], [-1.259, 2.18, 1.799], [-2.518, 4.361, 1.799], [-6.294, 2.18, 1.799], [0.0, 4.361, 1.799], [-3.777, 2.18, 1.799], [-5.036, 4.361, 1.799], [0.0, 2.907, 2.313], [-1.259, 0.727, 2.313], [-5.036, 2.907, 2.313], [-6.294, 0.727, 2.313], [-2.518, 2.907, 2.313], [-3.777, 0.727, 2.313], [0.001, 2.911, 3.856], [-1.256, 0.727, 3.855], [-5.035, 2.906, 3.855], [-6.296, 0.724, 3.855], [-2.518, 2.906, 3.855], [-3.778, 0.724, 3.854], [-7.551, 1.457, 4.368], [-6.292, 3.633, 4.372], [-5.036, 1.452, 4.37], [-1.259, 3.635, 4.37], [-3.776, 3.632, 4.372], [-2.518, 1.451, 4.367], [0.0, 1.456, 5.91], [-3.777, 3.632, 5.914], [-6.298, 3.637, 5.913], [-1.26, 3.632, 5.912], [-5.036, 1.45, 5.912], [-2.52, 1.455, 5.908], [-1.26, 2.178, 6.423], [-6.293, 2.181, 6.422], [-2.517, 4.362, 6.422], [-3.779, 2.179, 6.427], [-7.558, 4.364, 6.426], [-5.036, 4.358, 6.424], [-2.517, -0.001, 7.967], [-1.26, 2.18, 7.968], [-6.296, 2.183, 7.967], [-3.776, 2.179, 7.972], [0.001, 0.002, 7.971], [-5.035, -0.003, 7.968], [-2.518, 2.908, 8.479], [-7.554, 2.909, 8.48], [-1.259, 0.727, 8.475], [-3.776, 0.725, 8.479], [-5.034, 2.905, 8.478], [-6.291, 0.729, 8.478], [-2.521, 2.912, 10.028], [-1.257, 0.728, 10.025], [-3.774, 0.73, 10.03], [-0.005, 2.906, 10.032], [-5.032, 2.903, 10.028], [-6.297, 0.725, 10.031], [-2.514, 1.458, 10.502], [-6.292, 3.63, 10.501], [-3.78, 3.637, 10.511], [-0.001, 1.452, 10.514], [-1.263, 3.638, 10.516], [-5.038, 1.452, 10.516], [-3.782, 3.634, 11.618], [-0.002, 1.454, 11.621], [-1.264, 3.634, 11.622], [-5.041, 1.457, 11.622], [-6.293, 3.636, 11.627], [-2.515, 1.453, 11.627], [-6.43, 3.623, 13.642], [-2.654, 1.442, 13.642], [-0.138, 1.442, 14.351], [-3.914, 3.622, 14.351], [-5.178, 1.441, 15.061], [-1.402, 3.622, 15.061], [-2.648, 1.439, 16.081], [-6.424, 3.619, 16.081], [-3.906, 3.617, 16.87], [-0.13, 1.437, 16.87], [-5.158, 1.436, 17.627], [-1.382, 3.617, 17.627], [-2.625, 1.434, 18.586], [-6.402, 3.615, 18.587], [-3.875, 3.614, 19.384], [-0.099, 1.433, 19.384], [-1.348, 3.613, 20.183], [-5.125, 1.432, 20.183], [-2.588, 1.431, 21.142], [-6.365, 3.612, 21.142], [-0.061, 1.431, 21.9], [-3.838, 3.611, 21.898]]}}], "notes_on_the_results": {"notes": ["at hole barriers under 0.59 eV the Fermi level is inside r²SCAN's own valence band, whose holes may hold the barrier up", "the search could add or remove atoms at the chemical potentials given, as if from a reservoir, and the interface energy includes what that gained; had the two crystals been their only source, with pure elements left over, the same cells would give 0.62 J/m², or less if those elements reacted in turn"]}, "run_times": ["structure search with the learned potential PET-MAD, 2 runs (137 to 174 atoms): 1,012 to 1,063 s each on 16 vCPUs (AMD EPYC).", "r²SCAN relaxation in our DFT code, 2 runs (137 to 174 atoms): 162 to 433 s each on 16 vCPUs (Intel Xeon).", "r²SCAN single point in our DFT code, 2 runs (137 to 174 atoms): 637 to 757 s each on 16 vCPUs (Intel Xeon)."]}